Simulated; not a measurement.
{"formula": "BaCa2CdCl8", "space_group": "P2/m", "property": "relaxed structure and formation energy", "method": {"name": "r²SCAN+rVV10", "program": "dft"}, "notes": ["The hull is built from a list of measured and predicted phases of these elements, in the same method. Most of those were relaxed by a learned potential and then loosely by DFT, which in a few left the potential's cell as it was.", "A label such as Cl1 counts that element's sites, in the structure's order.", "The formation energy is relative to bcc Ba, fcc Ca, hcp Cd and Cl₂ molecules.", "Our list of phases has no other structure of this formula, so none was compared.", "The gap of a halide in r²SCAN+rVV10 is typically 25 to 35% too narrow, by our tests."], "values": {"formation_energy_eV_per_atom": -2.452, "energy_above_hull_meV_per_atom": 67, "cohesive_energy_eV_per_atom": 3.99, "band_gap_eV": 4.67, "gap_is_direct": false, "least_direct_gap_eV": 4.7, "density_g_per_cm3": 2.96, "volume_Å3_per_atom": 28.7, "magnetic_order": "none", "dimensions_of_bonding": 3, "is_polar": false, "nearest_neighbours_Å": {"Cd–Cl": 2.61, "Ca–Cl": 2.72, "Ba–Cl": 3.01}, "neighbours": {"Ba": "6 Cl (2 at 3.01 and 4 at 3.02 Å) [BaCl₆ octahedron, angles 75 to 105°]", "Ca": "6 Cl (2 at 2.72, 2 at 2.76 and 2 at 2.77 Å) [CaCl₆ octahedron, angles 73 to 100°]", "Cd": "6 Cl (4 at 2.61 and 2 at 2.72 Å) [CdCl₆ octahedron]", "Cl1": "2 Ca at 2.77 Å and 1 Ba at 3.01 Å", "Cl2": "1 Cd at 2.72 Å and 2 Ca at 2.76 Å", "Cl3": "1 Cd at 2.61 Å, 1 Ca at 2.72 Å and 1 Ba at 3.02 Å"}, "lowest_mixture_of_other_formulas": [{"formula": "CaCl2", "space_group": "Pbca", "share_of_atoms": 0.5, "formation_energy_eV_per_atom": -2.808, "structure_is_by_analogy": true}, {"formula": "BaCl2", "space_group": "Pnma", "share_of_atoms": 0.25, "formation_energy_eV_per_atom": -3.03, "structure_is_from": "the Materials Project"}, {"formula": "CdCl2", "space_group": "R-3m", "share_of_atoms": 0.25, "formation_energy_eV_per_atom": -1.429, "structure_is_from": "the Materials Project"}], "energy_above_that_mixture_meV_per_atom": 67}, "structure": {"cell": {"a": 6.304, "b": 8.474, "c": 6.448, "beta": 90.72}, "sites": [["Ba", "1a", 0, 0, 0], ["Ca", "2l", 0.5, 0.2626, 0.5], ["Cd", "1b", 0, 0.5, 0], ["Cl", "2m", 0.2691, 0, 0.6181], ["Cl", "2n", 0.2531, 0.5, 0.6616], ["Cl", "4o", 0.2495, 0.2821, 0.154]], "relaxed_in": "r²SCAN+rVV10", "before_relaxation": {"source": "a calculated one from the Alexandria database", "space_group": "P2/m", "cell": {"a": 6.493, "b": 8.596, "c": 6.625, "beta": 90.91}, "sites": [["Ba", "1a", 0, 0, 0], ["Ca", "2l", 0.5, 0.2625, 0.5], ["Cd", "1b", 0, 0.5, 0], ["Cl", "2m", 0.2932, 0, 0.6452], ["Cl", "2n", 0.2752, 0.5, 0.6777], ["Cl", "4o", 0.229, 0.2817, 0.174]]}}, "notes_on_the_results": {"notes": ["DFT reaches this structure both by itself and after a learned potential has taken the relaxation's first steps. No distortion of lower symmetry was looked for, except any that an order of spins or orbitals brings, so the crystal may be unstable against one.", "Through its 6 Cl, Ba shares edges with 2 Cd, and corners with 8 Ca. Through its 6 Cl, Ca shares edges with 2 Ca, and corners with 4 Ba and 4 Cd. Through its 6 Cl, Cd shares edges with 2 Ba, and corners with 8 Ca.", "The CaCl₂ in the mixture lies 10 meV per atom below a measured form, which is in space group Pnnm (COD 1011280).", "No moments survive from a start with parallel spins.", "The band gap is indirect, from a point near k = (0.13, 0.5, 0.27) to Γ. The least direct gap lies at Γ. Here k is in the reciprocal axes of the conventional cell."], "on_the_method": {"known_error": "On compounds with a large volume per atom in our tests, it missed measured formation enthalpies by 0.06 eV per atom and volumes by 1.7% on average. Its competing phases and elements may have used any of our builds. Put on one zero, their energies agreed within 0.13 meV per atom in nine of ten, but about one magnetic run in fifty ended in another state."}}, "run_times": {"relaxation_and_ground_state": ["The learned potential PET-MAD, first guess at the structure, which DFT may not use (12 atoms): 9 s on 4 vCPUs (AMD EPYC).", "r²SCAN+rVV10 single point, 2 runs (12 atoms, 36 k-points, spin-polarised): 17 s each on 4 vCPUs (Intel Xeon).", "r²SCAN+rVV10 single point (12 atoms, 108 k-points): 12 s on 16 vCPUs (Intel Xeon).", "r²SCAN+rVV10 relaxation, 2 runs (12 atoms, 5 steps): 8 s (3×3×3 k-mesh) and 12 s (36 k-points) on 16 vCPUs (Intel Xeon).", "r²SCAN+rVV10 single point with band energies, 2 runs (12 atoms, 36 k-points): 7 s (bands at 89 k-points) and 11 s (bands at 36 k-points) on 16 vCPUs.", "Together these used 16 vCPU-minutes."]}}